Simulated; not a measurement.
{"formula": "MgAg3", "space_group": "Pm-3m", "property": "shifts of the vibrations at Γ with pressure", "method": {"name": "harmonic modes at Γ, from force constants by perturbation theory in r²SCAN, in cells with 2% less and more volume, with the shape and atoms relaxed", "program": "The DFT code, with our own scripts for the modes and their slopes", "known_error": "In our only test on a metal, Sb, the slope was nearly twice the measured one, while in 14 insulators without moments, half of 62 measured slopes, all under 10 cm⁻¹ per GPa, were met within 0.4."}, "notes": ["A Grüneisen parameter is −d ln ν/d ln V, and a slope is that times the frequency over the bulk modulus, both at zero pressure and 0 K.", "In our tests, two codes' Grüneisen parameters differed by up to 0.15 for lines above 170 cm⁻¹, and mostly by up to 0.4 for those from 90 to 150, and none under 90 was compared. For a line near 90 cm⁻¹ that pressure softens fast, they were −5.9 and −4.4.", "In our tests on 20 non-magnetic metals in r²SCAN, 1.5 times the k-points along each axis changed the highest line's Grüneisen parameter by 3% or less in 18, and by 10 and 14% in the other two.", "The k-points can move a metal's low modes far: in our tests a denser mesh raised one by half in one metal, and made a large imaginary one real in another."], "caution": "Some of these results are doubtful; see the notes after them.", "values": {"highest_mode_slope_cm-1_per_GPa": 4.9, "highest_mode_gruneisen_parameter": 1.98, "least_gruneisen_parameter_of_modes_from_50_cm-1": 1.98, "modes": [{"frequency_cm-1": 101, "symmetry": "T2u", "allowed_in": "neither Raman nor infrared", "gruneisen_parameter": 2.3, "slope_cm-1_per_GPa": 2.7, "kinetic_energy_and_motion": "Ag 100%"}, {"frequency_cm-1": 133, "symmetry": "T1u", "allowed_in": "infrared", "gruneisen_parameter": 2.6, "slope_cm-1_per_GPa": 4.0, "kinetic_energy_and_motion": "Ag 92%"}, {"frequency_cm-1": 218, "symmetry": "T1u", "allowed_in": "infrared", "gruneisen_parameter": 1.98, "slope_cm-1_per_GPa": 4.9, "kinetic_energy_and_motion": "Mg 85%, Ag 15%"}], "bulk_modulus_GPa": 88}, "structure": {"cell": {"a": 4.118}, "sites": [["Mg", "1a", 0, 0, 0], ["Ag", "3c", 0, 0.5, 0.5]], "relaxed_in": "r²SCAN", "starting_structure": "a calculated one from the Materials Project"}, "ground_state": {"method": "r²SCAN", "program": "dft", "energy_above_hull_meV_per_atom": 5, "magnetic_order": "none"}, "notes_on_the_results": {"notes": ["If it's really a metal, free electrons largely hide the infrared lines.", "A separate calculation of its harmonic spectrum, by frozen waves, found no imaginary mode at its own wavevectors.", "The remaining notes are on the crystal's structure and ground state.", "The crystal lies 5 meV per atom above another structure of this formula, one built by analogy with a form of MgAu₃, in space group Cmcm."]}, "run_times": {"this_property": ["r²SCAN relaxation in a fixed cell, 3 runs (4 atoms, 3,456 k-points, 1 step): 9 to 11 s each on 4 vCPUs (AMD EPYC), summing to 31 s.", "r²SCAN DFPT Γ-point phonons with their ground state, 3 runs (4 atoms, 2,916 k-points): 2.1 to 2.5 min each on 16 vCPUs (AMD EPYC), summing to 6.7 min.", "Together these used 1.8 vCPU-hours."]}}